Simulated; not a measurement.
{"formula": "CoPSe", "space_group": "Pbca", "property": "point defect", "of": {"defect": "As on Se's site"}, "method": {"name": "r²SCAN supercell at one k-point, searched from several starting structures in PBEsol, corrected for its size, and set against HSE06's band edges", "program": "VASP 6.6.1, with our DFT code for the band edges and the permittivity, and pydefect 0.10.1 for the correction", "known_error": "Twenty-four acceptors' levels were 0.26 eV from measured ones on average, and mostly too deep; formation energies were 0.5 eV off for Schottky and Frenkel pairs, nearly all in halides, and a like calculation of neutral oxygen vacancies was 0.8 eV off."}, "notes": ["Charges from +1 to −1 were calculated, in a supercell of 96 atoms whose images lie 11.3 Å apart. There, at one mean-value k-point, away from Γ, VASP relaxed eight defect structures with PBEsol, and then, with r²SCAN, the best at each charge that the defect held. A relaxation stops, often at its first step in the second functional, once it is predicted to gain under 4 meV more in the first or 8 meV in the second, and that gain is counted. One that runs out of steps may have up to 50 meV left. The size correction (after Kumagai and Oba) uses a static permittivity of 22 to 23 by axis.", "This method can miss carriers that trap themselves on low-spin Co in its oxides, so it may miss one on Co here, and a shallow level may in truth be deep.", "Only the nearest neighbours are listed, so longer bonds may be left out. HSE06 may make the gap of a non-magnetic compound of Co far too wide, as it does pyrite's by over 1 eV, so levels may lie nearer one edge or both than is given. The edges' error also passes into the formation energies of charged states, and of those with a shallow or localised carrier."], "values": {"host_band_gap_eV": 1.47, "stable_charges": [0, -1], "transition_levels": [{"charges": "0/-1", "above_valence_band_eV": 0.01, "below_conduction_band_eV": 1.45, "kind": "shallow acceptor"}], "formation_energy_with_fermi_level_at_valence_band_top_eV": {"0": 1.04, "-1": 1.06}, "formation_energy_with_fermi_level_in_mid_gap_eV": 0.32, "growth_for_these_energies": {"favours_the_defect": "most", "chemical_potentials_from_elements_at_0_K_eV": {"As": -0.25, "Se": -0.45}, "in_equilibrium_with": ["solid CoAsP from Alexandria"]}}, "structure": {"cell": {"a": 5.577, "b": 5.659, "c": 11.191}, "sites": [["Co", "8c", 0.0135, 0.1787, 0.1198], ["P", "8c", 0.1264, 0.6807, 0.5648], ["Se", "8c", 0.1184, 0.0703, 0.3237]], "relaxed_in": "r²SCAN", "starting_structure": "a calculated one from the Materials Project"}, "ground_state": {"method": "r²SCAN", "program": "our DFT code", "energy_above_hull_meV_per_atom": 0, "magnetic_order": "none"}, "notes_on_the_results": {"notes": ["Aligned by the mean electrostatic potential, HSE06's valence-band top lies 0.32 eV below r²SCAN's, and its conduction-band bottom 0.32 eV above r²SCAN's, whose gap is 0.83 eV with the supercell's settings. Unless it is said below, a deep level stays put while those edges move, so its depth changes by that edge's shift.", "The level (0/−1) is shallow: no deeper state of its hole was found by a search that began in PBEsol, and a hydrogen-like model with a calculated band mass of 0.54 free-electron masses binds it by roughly 0.015 eV.", "At a charge of −1, it has 1 P at 2.31 Å and 3 Co at 2.38 to 2.43 Å, where Se had 1 P at 2.33 Å and 3 Co at 2.37 to 2.43 Å.", "With the Fermi level less than 0.41 eV below the conduction-band bottom its energy is below zero, so it would form until it had pushed the Fermi level back.", "The remaining notes are on the crystal's structure and ground state.", "At its size, the gap in r²SCAN is typically 20 to 40% too narrow, by our tests, and can be under half the real one."]}, "run_times": {"this_property": ["Our DFT code, r²SCAN single point (24 atoms, 24 k-points): 16 s on 4 vCPUs (Intel Xeon).", "Our DFT code, HSE06 single point with band energies (24 atoms, 75 k-points, bands at 6 k-points): 9.3 min on 32 vCPUs (Intel Xeon).", "Our DFT code, r²SCAN single point with band energies (24 atoms, 64 k-points, bands at 4 k-points): 47 s on 4 vCPUs (Intel Xeon).", "Our DFT code, r²SCAN DFPT Γ-point phonons, permittivity and Born charges with their ground state (24 atoms, 64 k-points, further k-points of its own for the field's response): 4.0 min on 16 vCPUs (Intel Xeon).", "pydefect, finite-size charge corrections, 7 runs: 2 to 3 s each on 4 vCPUs (AMD EPYC), summing to 15 s.", "Its runs, timed or not, include those on the perfect crystal, and any on an element, but not those behind its hull of competing phases."]}}